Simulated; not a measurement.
{"formula": "Ca2CdSnBr8", "space_group": "P2/m", "property": "band gap", "method": {"name": "HSE06, without phonons or spin–orbit coupling, but for the values that name the coupling", "program": "dft", "known_error": "In our tests on 31 oxides and halides of Zn, Cd, Ga, In, Ge, Sn or Sb, HSE06's gap was nearly always narrower than the measured one, by 0.55 eV on average."}, "notes": ["HSE06's band edges were sought on its k-mesh, at points where the ground state's bands lie at or near their edges, and where its own levels pointed to a narrower gap. So a place that symmetry doesn't fix is usually taken from those bands, and is only rough.", "The change that spin–orbit coupling makes to the gap is from HSE06 made self-consistent with it.", "Coordinates of k are in the reciprocal axes of the conventional cell."], "structure": {"cell": {"a": 6.476, "b": 8.583, "c": 6.865, "beta": 90.07}, "sites": [["Ca", "2i", 0, 0.2436, 0], ["Cd", "1g", 0.5, 0, 0.5], ["Sn", "1h", 0.5, 0.5, 0.5], ["Br", "2m", 0.2523, 0, 0.8386], ["Br", "2n", 0.2412, 0.5, 0.854], ["Br", "4o", 0.2557, 0.2342, 0.3474]], "relaxed_in": "r²SCAN+rVV10", "starting_structure": "a calculated one from the Alexandria database"}, "values": {"band_gap_eV": 3.48, "gap_type": "indirect", "valence_top_at": "zone-boundary point k = (0.5, 0.5, 0)", "conduction_bottom_at": "zone-boundary point k = (0.5, 0, −0.5)", "least_direct_gap_eV": 3.93, "least_direct_gap_at": "near k = (0, 0, 0.33)", "band_gap_with_spin_orbit_eV": 3.47, "least_direct_gap_with_spin_orbit_eV": 3.88}, "ground_state": {"method": "r²SCAN+rVV10", "program": "dft", "energy_above_hull_meV_per_atom": 37, "band_gap_eV": 2.9, "band_gap_with_spin_orbit_eV": 2.88, "magnetic_order": "none"}, "run_times": {"this_property": ["HSE06 single point with band energies, 2 runs (12 atoms): 8 s (12 k-points, bands at 3 k-points) and 13 s (36 k-points, bands at 6 k-points) on 16 vCPUs (AMD EPYC).", "HSE06+SOC single point with band energies (12 atoms, 12 k-points, bands at 3 k-points): 79 s on 16 vCPUs (Intel Xeon).", "Together these used 27 vCPU-minutes."]}}